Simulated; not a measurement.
{"formula": "K2Mn(SO4)F3", "space_group": "Pbcn", "property": "lattice thermal conductivity", "of": {"temperature_K": 300}, "method": {"name": "harmonic phonons by finite displacements in r²SCAN+U", "program": "Our DFT code for the forces and phonopy 4.13 for the interpolation, with our own scripts for the force constants and sums", "known_error": "In our tests of r²SCAN, 11 of 136 crystals with a measured structure had an imaginary mode, and in 7 crystals whose lowest mode was at 20i to 73i cm⁻¹, VASP's lay within 9 cm⁻¹ of it."}, "notes": ["Wavevectors q are in the reciprocal axes of the conventional cell.", "The remaining notes are on the crystal's structure and ground state.", "In our tests on oxides, the gap in r²SCAN with a U missed measured ones by 0.5 eV on average, and was about as often too wide as too narrow.", "r²SCAN+U can choose the wrong magnetic order, or give one to a crystal that really has none."], "structure": {"cell": {"a": 10.744, "b": 8.431, "c": 7.282}, "sites": [["K", "8d", 0.1905, 0.3261, 0.1924], ["Mn", "4a", 0, 0, 0], ["S", "4c", 0, 0.6898, 0.25], ["O", "8d", 0.0617, 0.2046, 0.6095], ["O", "8d", 0.0976, 0.4044, 0.8363], ["F", "4c", 0, 0.1159, 0.25], ["F", "8d", 0.1625, 0.058, 0.9734]], "relaxed_in": "r²SCAN+U (U = 1.7 eV on Mn)", "starting_structure": "a measured one from the Crystallography Open Database"}, "values": {"conductivity_W_per_m_K": null}, "ground_state": {"method": "r²SCAN+U", "program": "our DFT code", "energy_above_hull_meV_per_atom": 0, "magnetic_order": "antiferromagnetic"}, "notes_on_the_results": {"notes": ["No conductivity was calculated, since the Boltzmann equation needs every phonon to be real.", "There are imaginary modes at 2 of the 8 wavevectors that were calculated. The lowest calculated mode is 35i cm⁻¹ at q = (0, 1/2, 0). It has 59% of its kinetic energy on O, 16% on F, 13% on S and 11% on K. O moves furthest. So the crystal would distort at 0 K, unless zero-point motion prevents it. Heat can make such a structure stable, which harmonic phonons can't show."]}, "run_times": {"this_property": ["Our DFT code, r²SCAN+U single point, 161 runs (spin-polarised): from 51 s (44 atoms, 64 k-points) to 10 min (88 atoms, 32 k-points) on 16 vCPUs, summing to 8.2 h.", "Our DFT code, PBEsol+U single point, 3 runs (44 atoms, spin-polarised): from 18 s (16 k-points) to 42 s (72 k-points) on 16 vCPUs (AMD EPYC), summing to 78 s.", "Our DFT code, PBEsol+U search for the lowest filling of the orbitals (44 atoms, 4 k-points, spin-polarised, light settings): 29 s on 4 vCPUs (AMD EPYC).", "Our DFT code, PBEsol+U relaxation (44 atoms, 16 k-points, spin-polarised, 7 steps): 35 s on 16 vCPUs (AMD EPYC).", "Our DFT code, PBEsol+U single point with band energies, 3 runs (44 atoms, 72 k-points, spin-polarised): from 47 s (bands at 30 k-points) to 73 s (bands at 66 k-points) on 16 vCPUs (AMD EPYC), summing to 2.9 min.", "Our DFT code, PBEsol+U DFPT permittivity and Born charges with their ground state (44 atoms, 24 k-points, further k-points of its own for the field's response, spin-polarised): 2.0 min on 16 vCPUs (AMD EPYC).", "phonopy, phonon spectrum and thermal properties from given force constants (44 atoms): 27 s on 4 vCPUs (Intel Xeon).", "phonopy, phonon density of states from given force constants (44 atoms): 3 s on 4 vCPUs (Intel Xeon).", "Together these used 133 vCPU-hours."]}}